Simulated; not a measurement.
{"formula": "Ce3Y2ThN6", "space_group": "C2/m", "property": "band gap", "method": {"name": "HSE06, without phonons or spin–orbit coupling", "program": "dft", "known_error": "In our tests HSE06 left no gap in two magnets that are measured to have one of about 1 eV or more."}, "notes": ["The calculation keeps the crystal's symmetry, so it could miss a gap that needs orbitals or charges to order, or atoms to pair.", "The remaining notes are on the crystal's structure and ground state.", "r²SCAN leaves the 4f electron of trivalent Ce at the Fermi level, which can make an insulator a metal. A partly filled 4f shell has several states in r²SCAN, and a calculation can end in one that is up to 0.1 eV per atom above the lowest.", "r²SCAN can give a metal moments that are too large, or that the real one lacks, and can choose the wrong order."], "caution": "The crystal's structure or ground state is in some doubt; see the notes after the results.", "structure": {"cell": {"a": 6.173, "b": 10.696, "c": 6.2, "beta": 109.33}, "sites": [["Ce", "2a", 0, 0, 0], ["Ce", "4g", 0, 0.3315, 0], ["Y", "4h", 0, 0.1664, 0.5], ["Th", "2d", 0, 0.5, 0.5], ["N", "4i", 0.2448, 0, 0.7412], ["N", "8j", 0.2514, 0.1679, 0.2577]], "relaxed_in": "r²SCAN", "starting_structure": "a calculated one from the Alexandria database"}, "values": {"band_gap_eV": 0.0, "sizes_of_the_largest_moments_within_atomic_spheres_μB": {"Ce": 0.89}}, "ground_state": {"method": "r²SCAN", "program": "dft", "energy_above_hull_meV_per_atom": 16, "band_gap_eV": 0.0, "band_gap_with_spin_orbit_eV": 0.0, "magnetic_order": "antiferromagnetic", "kind_of_order_is_decided_in_this_method": false}, "notes_on_the_results": {"notes": ["The remaining notes are on the crystal's structure and ground state.", "The magnetic order is undecided, since the lowest states are too close to rank with confidence."]}, "run_times": {"this_property": ["HSE06 single point with band energies, 2 runs (24 atoms, 48 k-points, bands at 12 k-points, spin-polarised): 15 to 44 min each on 32 vCPUs.", "PBEsol+U single point, 2 runs (24 atoms, 8 k-points, spin-polarised): 35 s to 1.8 min each on 4 vCPUs (Intel Xeon).", "PBEsol+U single point (24 atoms, 8 k-points, spin-polarised): 2.9 min on 16 vCPUs (Intel Xeon).", "PBEsol+U search for the lowest filling of the orbitals (24 atoms, 8 k-points, spin-polarised, light settings): 4.7 min on 4 vCPUs (Intel Xeon).", "Together these used 33 vCPU-hours."]}}